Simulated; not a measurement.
{"formula": "VPd6Zn5", "space_group": "Cmmm", "property": "relaxed structure and formation energy", "method": {"name": "r²SCAN", "program": "dft", "known_error": "On magnetic metals in our tests, it missed measured formation enthalpies by 0.08 eV per atom and volumes by 2% on average. Its competing phases and elements may have used any of our builds. Put on one zero, their energies agreed within 0.13 meV per atom in nine of ten, but about one magnetic run in fifty ended in another state."}, "notes": ["A learned potential took the relaxation's first steps, and DFT finished it. No distortion of lower symmetry was looked for, except any that an order of spins or orbitals brings, so the crystal may be unstable against one.", "The hull is built from a list of measured and predicted phases of these elements, in the same method. Most of those were relaxed by a learned potential and then loosely by DFT, which in a few left the potential's cell as it was.", "In our tests the cohesive energies of 22 transition metals missed by 0.4 eV per atom on average, and a compound carries its elements' errors in proportion.", "The states at the Fermi level are averaged over about 0.1 eV.", "A label such as Pd1 counts that element's sites, in the structure's order.", "The formation energy is relative to bcc V, fcc Pd (ferromagnetic in r²SCAN, unlike the real metal; the moments lower that metal by about 10 meV per Pd atom) and hcp Zn.", "Our list of phases has no other structure of this formula, so none was compared.", "r²SCAN can give a metal moments that are too large, or that the real one lacks, and can choose the wrong order."], "structure": {"cell": {"a": 4.053, "b": 12.214, "c": 6.849}, "sites": [["V", "2a", 0, 0, 0], ["Pd", "4l", 0, 0.5, 0.2543], ["Pd", "8n", 0, 0.168, 0.2535], ["Zn", "2d", 0, 0, 0.5], ["Zn", "4i", 0, 0.3352, 0], ["Zn", "4j", 0, 0.3354, 0.5]], "relaxed_in": "r²SCAN", "before_relaxation": {"source": "a calculated one from the Alexandria database", "space_group": "Cmmm", "cell": {"a": 4.084, "b": 12.238, "c": 6.988}, "sites": [["V", "2a", 0, 0, 0], ["Pd", "4l", 0, 0.5, 0.2493], ["Pd", "8n", 0, 0.167, 0.2514], ["Zn", "2d", 0, 0, 0.5], ["Zn", "4i", 0, 0.3348, 0], ["Zn", "4j", 0, 0.3352, 0.5]]}}, "values": {"formation_energy_eV_per_atom": -0.507, "energy_above_hull_meV_per_atom": 32, "cohesive_energy_eV_per_atom": 3.56, "band_gap_eV": 0.0, "states_at_fermi_level_per_eV_per_atom": 0.31, "unenhanced_sommerfeld_coefficient_mJ_per_K2_per_mol_of_atoms": 0.72, "density_g_per_cm3": 9.96, "volume_Å3_per_atom": 14.13, "magnetic_order": "antiferromagnetic", "kind_of_order_is_decided_in_this_method": true, "net_moment_μB_per_formula_unit": 0.0, "dimensions_of_bonding": 3, "is_polar": false, "nearest_neighbours_Å": {"Pd–Zn": 2.62, "V–Pd": 2.67}, "neighbours": {"V": "8 Pd (4 at 2.67 and 4 at 2.69 Å) and 4 Zn at 2.86 Å [cuboctahedron]", "Pd1": "6 Zn (2 at 2.62, 2 at 2.63 and 2 at 2.66 Å), 2 V at 2.67 Å and 4 Pd at 2.88 Å [cuboctahedron]", "Pd2": "7 Zn at 2.64 to 2.68 Å, 1 V at 2.69 Å and 4 Pd (2 at 2.85 and 2 at 2.88 Å) [cuboctahedron]", "Zn1": "8 Pd (4 at 2.63 and 4 at 2.66 Å) and 4 Zn at 2.85 Å [cuboctahedron]", "Zn2": "8 Pd (2 at 2.66, 4 at 2.67 and 2 at 2.68 Å), 2 V at 2.86 Å and 2 Zn at 2.91 Å [cuboctahedron]", "Zn3": "8 Pd (2 at 2.62, 4 at 2.64 and 2 at 2.65 Å) and 4 Zn (2 at 2.85 and 2 at 2.91 Å) [cuboctahedron]"}, "lowest_mixture_of_other_formulas": [{"formula": "PdZn", "space_group": "P4/mmm", "share_of_atoms": 0.833, "formation_energy_eV_per_atom": -0.596, "structure_is_from": "the Materials Project"}, {"formula": "V3Pd2", "space_group": "I4/mmm", "share_of_atoms": 0.104, "formation_energy_eV_per_atom": -0.228, "structure_is_from": "OQMD"}, {"formula": "VPd2", "space_group": "Immm", "share_of_atoms": 0.062, "formation_energy_eV_per_atom": -0.314, "structure_is_from": "the Materials Project"}], "energy_above_that_mixture_meV_per_atom": 32}, "run_times": {"relaxation_and_ground_state": ["The learned potential PET-OMat, first guess at the structure, which DFT may not use (12 atoms): 13 s on 4 vCPUs (AMD EPYC).", "r²SCAN single point, 3 runs (12 atoms): from 11 s (192 k-points, light settings) to 21 s (192 k-points, spin-polarised, light settings) on 4 vCPUs (AMD EPYC), summing to 45 s.", "r²SCAN single point, 7 runs (spin-polarised): from 21 s (24 atoms, 96 k-points, light settings) to 95 s (24 atoms, 270 k-points) on 16 vCPUs (Intel Xeon), summing to 5.6 min.", "r²SCAN relaxation (12 atoms, 216 k-points, spin-polarised, 6 steps): 12 s on 16 vCPUs (AMD EPYC).", "r²SCAN single point with band energies (24 atoms, 270 k-points, bands at 206 k-points, spin-polarised): 6.9 min on 16 vCPUs (Intel Xeon).", "Together these used 3.5 vCPU-hours."]}}